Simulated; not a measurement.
{"material": "amorphous SiO₂/largely crystalline HfO₂ with an oxide layer of 75% In and 25% Mg", "family": "dipole layers between amorphous silica and largely crystalline hafnia", "design": {"dopant": "Mg", "codopant": "In", "share": 75}, "added_cations_1e14_per_cm2": {"In": 5.44, "Mg": 1.81}, "method": "Learned potentials made this structure. NEP89 quenched the two films, and PET-MAD relaxed them, and then, with every mass set to 25 u, melted the middle of the stack at 5000 K, held it at 3200 K for 4.5 ps, cooled it to 1400 K in 9 ps and then to 100 K, and relaxed it. r²SCAN at 500 eV (PAW, Γ point, dipole correction) then relaxed it for up to 12 steps, towards 0.12 eV/Å. Atoms tagged 0 stayed where the potentials put them, and those tagged 2 moved as one body. The undoped stacks' and crystalline oxides' values were calculated beforehand in the DFT code, with the same PAW files. A threshold shift is the vacuum step of a blank, which is the same stack with a layer of HfO₂, less this stack's.", "check_against_measurements": "This method missed its check: for six elements, differences between mean shifts were 0.32 V off, where 0.25 was allowed and predicting no change gives 0.44. That supports a large change's direction, and not its size. The other quantities are unchecked. No measured shift was compared for In.", "limits": "There is no silicon channel, gate metal or fixed charge, and the layer was put at the interface by hand. The potentials have no explicit long-range electrostatics. PET-MAD's energies favour large dipoles more than r²SCAN's do, so it probably exaggerates differences between layers. The slab's free faces can set its gap. The melt's height is fixed by an assumed volume for each oxide, which the added thickness mostly repeats.", "note": "This is one small glass. Its step scatters from glass to glass by 0.6 to 1.2 V, depending on the layer, so only the mean of many is a prediction. A state's shares are as the DFT code divides it among the atoms, and another division would give other shares.", "zero_of_the_shifts": "The blank only adds HfO₂ to HfO₂, which should shift nothing, yet its vacuum step lies 0.26 ± 0.05 V from that of the stack with no layer, for an unknown cause. So the zero of these shifts is unsure by about that much, and those from the blank were mostly more negative than the measured ones.", "threshold_shift_of_all_cells_V": {"mean": -0.276, "standard_error": 0.065, "cells": 128, "mean_from_the_stack_with_no_layer": -0.012}, "r2SCAN": {"vacuum_step_hafnia_less_silica_eV": -1.635, "slab_gap_eV": 3.443, "highest_filled_state_shares": {"O": 0.94, "Si": 0.02, "Hf": 0.03, "In": 0.01, "Mg": 0.0}, "lowest_empty_state_shares": {"O": 0.57, "Si": 0.04, "Hf": 0.05, "In": 0.31, "Mg": 0.04}, "threshold_shift_V": -0.04, "largest_force_left_eV_per_angstrom": 0.134, "dopants": {"In": {"effective_coordination_number": 4.26, "oxygen_bond_angstrom": 2.087, "share_of_its_oxygens_on_Si": 0.38, "share_of_its_oxygens_on_Hf": 0.62}, "Mg": {"effective_coordination_number": 4.47, "oxygen_bond_angstrom": 2.09, "share_of_its_oxygens_on_Si": 0.33, "share_of_its_oxygens_on_Hf": 0.67}}, "Si_O_Si_bridges": 42, "oxygens_on_one_Si": 12, "O_O_bonds": 0}, "structure_from_the_learned_potentials": {"cell_angstrom": [10.5, 10.5, 29.0], "elements": "O O O Si O O O Si Si Si O O O O Si O O O O O O O O O O Si Si O O O Si Si O Si O O Si O O O Si Si Si O Si O O Si O O O O O O O O Si O Si O O Si Si O Si O Si Si O Si O O O Hf O O Hf O O Hf O O O Hf O O Hf Hf Hf O O Hf Hf O O O Hf Hf O O O O O O O Hf O Hf Hf Hf O O O O O O O Hf O O Hf O O Hf O Hf O O O Hf Hf O Hf O O O O O O O O Hf Hf O O O O O O In O O In In O Mg O In In Mg O In O", "tags": "1001110110101101100000101001101011100010000010100111001000101100001101112212211111121222211122112122221221111212122211112211211111112121122221211111111111111111111", "positions_angstrom": [[2.284, 9.357, 19.722], [8.244, 7.063, 5.204], [1.873, 1.411, 7.023], [2.078, 4.605, 10.891], [6.442, 6.467, 13.768], [2.14, 6.062, 10.181], [1.326, 9.439, 7.292], [7.112, 6.343, 10.935], [10.196, 2.88, 9.611], [7.905, 9.722, 8.499], [8.012, 8.717, 13.968], [9.821, 8.393, 6.482], [6.972, 9.781, 9.79], [0.299, 8.425, 13.63], [4.308, 3.884, 6.412], [2.232, 0.277, 11.929], [7.517, 2.589, 12.105], [9.495, 9.501, 8.829], [7.973, 9.884, 5.289], [5.726, 4.216, 5.689], [7.394, 2.097, 5.556], [3.8, 10.243, 7.517], [8.804, 0.296, 12.567], [7.485, 3.846, 7.606], [7.557, 6.018, 9.405], [7.238, 3.66, 5.993], [0.405, 1.994, 6.772], [1.06, 3.516, 10.223], [5.733, 2.95, 10.24], [1.698, 5.361, 7.759], [1.484, 7.842, 16.569], [2.68, 9.256, 8.14], [3.522, 3.955, 10.589], [2.9, 9.514, 11.143], [9.587, 1.775, 10.616], [7.784, 0.582, 7.618], [1.443, 4.853, 6.229], [3.001, 4.612, 5.718], [6.508, 4.992, 11.551], [8.394, 4.509, 5.214], [8.338, 4.94, 8.463], [3.43, 1.327, 7.413], [1.965, 6.646, 8.698], [0.536, 7.417, 8.755], [5.937, 9.162, 10.872], [4.382, 4.26, 8.016], [9.221, 4.154, 9.543], [0.031, 8.687, 7.885], [7.431, 8.528, 7.461], [2.201, 9.539, 9.663], [8.285, 6.867, 11.982], [4.453, 9.709, 10.679], [0.649, 3.451, 6.136], [0.347, 5.81, 5.425], [6.931, 5.783, 16.197], [4.195, 2.248, 6.325], [9.213, 5.822, 5.74], [9.158, 5.789, 7.367], [6.166, 3.432, 11.75], [9.852, 1.128, 5.892], [3.724, 4.77, 14.887], [7.487, 10.136, 13.35], [8.248, 0.815, 6.065], [3.086, 7.684, 8.08], [8.273, 8.459, 6.046], [10.147, 2.132, 8.168], [7.894, 7.067, 13.577], [4.39, 3.306, 9.388], [3.798, 1.894, 8.885], [8.964, 1.906, 12.1], [6.346, 9.776, 12.308], [6.026, 7.55, 10.832], [9.219, 1.031, 21.52], [5.296, 9.868, 22.221], [4.962, 6.302, 19.8], [4.022, 2.725, 23.419], [5.495, 6.189, 21.908], [2.679, 1.29, 17.858], [8.158, 6.364, 18.286], [0.915, 4.598, 19.226], [7.883, 8.857, 17.281], [7.673, 0.929, 18.531], [1.627, 3.277, 15.445], [2.915, 7.751, 23.165], [8.758, 3.91, 15.645], [1.127, 4.401, 21.725], [5.389, 2.655, 21.878], [7.849, 0.989, 23.056], [0.458, 6.398, 21.708], [1.751, 6.702, 15.347], [5.037, 2.533, 19.579], [9.608, 1.509, 18.795], [2.675, 4.404, 23.028], [3.476, 9.706, 23.613], [8.914, 3.77, 21.263], [7.395, 6.555, 20.959], [0.057, 2.6, 21.985], [2.473, 4.983, 16.42], [6.094, 8.137, 22.71], [6.944, 5.976, 23.406], [3.881, 4.308, 21.383], [6.41, 4.374, 21.501], [2.75, 8.164, 11.997], [8.809, 9.51, 23.019], [1.221, 8.346, 22.255], [5.994, 6.442, 17.774], [0.171, 0.469, 14.892], [3.372, 7.811, 19.412], [8.024, 4.937, 19.844], [8.07, 7.61, 22.58], [7.518, 8.951, 19.834], [9.218, 2.658, 23.538], [9.056, 6.624, 14.654], [1.544, 2.734, 23.59], [1.646, 6.16, 23.469], [1.199, 0.742, 22.05], [2.33, 7.093, 17.72], [6.366, 9.732, 18.378], [7.018, 0.596, 14.518], [3.33, 1.378, 14.805], [10.306, 9.839, 21.457], [3.949, 7.778, 21.507], [10.052, 10.048, 19.41], [6.522, 2.516, 18.008], [6.233, 0.046, 23.796], [4.252, 4.439, 19.311], [5.008, 9.699, 19.969], [0.42, 2.679, 19.871], [0.354, 5.035, 17.338], [9.019, 8.274, 18.84], [9.012, 5.632, 16.406], [6.284, 4.511, 18.708], [7.981, 4.302, 22.904], [5.021, 8.182, 17.87], [6.512, 0.927, 21.492], [9.606, 7.944, 21.032], [1.906, 4.904, 12.49], [6.743, 2.741, 23.386], [9.374, 6.034, 22.916], [3.899, 0.929, 21.542], [4.1, 6.017, 23.427], [1.877, 0.871, 16.196], [2.774, 1.125, 23.189], [2.591, 3.963, 18.318], [8.463, 3.293, 18.59], [4.335, 5.395, 17.371], [0.014, 1.583, 17.105], [10.075, 2.52, 13.057], [10.354, 7.842, 16.896], [3.498, 0.56, 19.478], [2.051, 6.18, 20.125], [6.019, 3.076, 16.128], [10.126, 2.564, 15.14], [1.661, 6.934, 13.189], [9.934, 5.723, 19.958], [3.025, 3.261, 13.878], [1.959, 9.344, 16.256], [5.292, 1.31, 15.286], [0.603, 10.343, 13.001], [9.585, 8.694, 15.244], [5.456, 0.769, 17.344], [5.789, 4.742, 14.738], [5.204, 3.298, 13.075]]}, "structure_after_r2SCAN": {"cell_angstrom": [10.5, 10.5, 29.0], "elements": "O O O Si O O O Si Si Si O O O O Si O O O O O O O O O O Si Si O O O Si Si O Si O O Si O O O Si Si Si O Si O O Si O O O O O O O O Si O Si O O Si Si O Si O Si Si O Si O O O Hf O O Hf O O Hf O O O Hf O O Hf Hf Hf O O Hf Hf O O O Hf Hf O O O O O O O Hf O Hf Hf Hf O O O O O O O Hf O O Hf O O Hf O Hf O O O Hf Hf O Hf O O O O O O O O Hf Hf O O O O O O In O O In In O Mg O In In Mg O In O", "tags": "1001110110101101100000101001101011100010000010100111001000101100001101112212211111121222211122112122221221111212122211112211211111112121122221211111111111111111111", "positions_angstrom": [[3.02, 9.552, 19.371], [8.244, 7.063, 5.204], [1.873, 1.411, 7.023], [2.122, 4.604, 10.861], [6.786, 6.462, 13.578], [2.197, 6.066, 10.165], [1.326, 9.439, 7.292], [7.22, 6.345, 10.9], [10.229, 2.89, 9.596], [7.905, 9.722, 8.499], [8.343, 8.593, 13.947], [9.821, 8.393, 6.482], [7.028, 9.76, 9.825], [0.464, 8.474, 13.687], [4.308, 3.884, 6.412], [2.384, 0.367, 11.913], [7.649, 2.494, 12.031], [9.495, 9.501, 8.829], [7.973, 9.884, 5.289], [5.726, 4.216, 5.689], [7.394, 2.097, 5.556], [3.8, 10.243, 7.517], [8.966, 0.201, 12.51], [7.485, 3.846, 7.606], [7.545, 6.04, 9.34], [7.238, 3.66, 5.993], [0.405, 1.994, 6.772], [1.104, 3.543, 10.159], [5.811, 2.952, 10.157], [1.698, 5.361, 7.759], [1.98, 7.936, 16.352], [2.68, 9.256, 8.14], [3.574, 3.937, 10.597], [3.003, 9.576, 11.13], [9.714, 1.734, 10.588], [7.784, 0.582, 7.618], [1.443, 4.853, 6.229], [3.001, 4.612, 5.718], [6.742, 4.93, 11.5], [8.394, 4.509, 5.214], [8.338, 4.94, 8.463], [3.43, 1.327, 7.413], [1.965, 6.646, 8.698], [0.536, 7.417, 8.755], [6.028, 9.119, 10.924], [4.382, 4.26, 8.016], [9.221, 4.146, 9.546], [0.031, 8.687, 7.885], [7.431, 8.528, 7.461], [2.28, 9.598, 9.664], [8.509, 6.904, 11.774], [4.573, 9.733, 10.738], [0.649, 3.451, 6.136], [0.347, 5.81, 5.425], [7.435, 5.846, 15.909], [4.195, 2.248, 6.325], [9.213, 5.822, 5.74], [9.158, 5.789, 7.367], [6.336, 3.38, 11.646], [9.852, 1.128, 5.892], [4.083, 4.823, 14.652], [7.721, 9.981, 13.35], [8.248, 0.815, 6.065], [3.086, 7.684, 8.08], [8.273, 8.459, 6.046], [10.147, 2.132, 8.168], [8.28, 6.999, 13.409], [4.422, 3.296, 9.375], [3.798, 1.894, 8.885], [9.095, 1.812, 12.066], [6.516, 9.646, 12.372], [6.082, 7.506, 10.862], [9.853, 1.211, 21.259], [5.93, 10.048, 21.96], [5.571, 6.428, 19.52], [4.656, 2.905, 23.157], [6.129, 6.368, 21.647], [3.248, 1.44, 17.604], [8.678, 6.438, 17.992], [1.437, 4.734, 18.999], [8.534, 8.923, 17.026], [8.296, 1.024, 18.13], [2.018, 3.316, 15.251], [3.549, 7.931, 22.904], [9.085, 3.775, 15.781], [1.761, 4.581, 21.464], [6.023, 2.835, 21.617], [8.483, 1.168, 22.795], [1.092, 6.577, 21.447], [2.154, 6.767, 15.16], [5.67, 2.687, 19.319], [10.167, 1.586, 18.681], [3.309, 4.584, 22.767], [4.11, 9.886, 23.352], [9.603, 4.029, 21.022], [8.032, 6.725, 20.698], [0.691, 2.779, 21.724], [2.928, 5.084, 16.204], [6.729, 8.316, 22.449], [7.578, 6.156, 23.144], [4.516, 4.488, 21.122], [7.044, 4.554, 21.24], [2.777, 8.226, 11.954], [9.443, 9.689, 22.758], [1.855, 8.526, 21.994], [6.533, 6.565, 17.482], [0.43, 0.459, 14.899], [3.954, 7.929, 19.142], [8.58, 5.08, 19.589], [8.704, 7.79, 22.319], [8.2, 9.053, 19.574], [9.852, 2.838, 23.277], [9.495, 6.297, 14.257], [2.178, 2.914, 23.329], [2.28, 6.339, 23.208], [1.833, 0.922, 21.789], [2.887, 7.18, 17.462], [7.054, 9.818, 18.137], [7.318, 0.421, 14.565], [3.705, 1.391, 14.62], [10.941, 10.018, 21.196], [4.583, 7.958, 21.246], [10.687, 10.132, 19.183], [7.152, 2.658, 17.702], [6.867, 0.225, 23.535], [4.848, 4.565, 19.04], [5.751, 9.86, 19.767], [1.02, 2.831, 19.648], [0.834, 5.097, 17.11], [9.694, 8.228, 18.667], [9.465, 5.61, 16.147], [6.871, 4.638, 18.406], [8.615, 4.482, 22.642], [5.619, 8.327, 17.629], [7.146, 1.107, 21.23], [10.247, 8.113, 20.809], [1.934, 4.922, 12.441], [7.377, 2.92, 23.125], [10.008, 6.214, 22.655], [4.533, 1.109, 21.281], [4.734, 6.196, 23.166], [2.309, 0.945, 16.051], [3.409, 1.304, 22.928], [3.126, 4.151, 18.134], [9.006, 3.354, 18.556], [4.881, 5.504, 17.088], [0.56, 1.726, 17.014], [10.214, 2.42, 13.022], [10.883, 7.955, 16.776], [4.305, 0.722, 19.113], [2.603, 6.392, 19.896], [6.386, 3.12, 15.888], [10.528, 2.594, 15.056], [1.681, 6.937, 13.086], [10.489, 6.004, 19.61], [3.415, 3.244, 13.711], [2.471, 9.428, 16.032], [5.617, 1.302, 15.214], [0.778, 10.335, 12.969], [9.874, 9.085, 15.392], [5.952, 0.886, 17.279], [6.128, 4.777, 14.55], [5.396, 3.247, 12.965]]}, "run_times": ["melt and quench of 2 cells with the learned potential PET-MAD, 64 runs (163 atoms): 2,043 to 5,865 s each on 4 vCPUs (AMD EPYC, Intel Xeon).", "r²SCAN relaxation, 128 runs (163 atoms): 87 to 713 s each on 16 vCPUs (AMD EPYC, Intel Xeon).", "HSE06 single point, 4 runs (163 atoms): 634 to 851 s each on 16 vCPUs (AMD EPYC, Intel Xeon)."]}